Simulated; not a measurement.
{"formula": "TaRu3", "space_group": "P6_3/mmc", "property": "thermal expansion", "method": {"name": "harmonic phonons by finite displacements in r²SCAN", "program": "Our DFT code for the forces and phonopy 4.13 for the interpolation, with our own scripts for the force constants and sums", "known_error": "In our tests of r²SCAN, 11 of 136 crystals with a measured structure had an imaginary mode, and in 7 crystals whose lowest mode was at 20i to 73i cm⁻¹, VASP's lay within 9 cm⁻¹ of it."}, "notes": ["The electrons are smeared by 0.15 eV, which weakens any anomaly that comes from the Fermi surface.", "In a metal an imaginary mode can depend on the functional: in our test on a compound without moments, one of about 70i cm⁻¹ in r²SCAN was a real 75 in PBEsol.", "The k-points can move a metal's low modes far: in our tests a denser mesh raised one by half in one metal, and made a large imaginary one real in another.", "The values leave out spin–orbit coupling."], "caution": "The crystal's structure or ground state is in some doubt; see the notes after the results.", "values": {"mean_linear_expansion_at_300_K_1e-6_per_K": null}, "structure": {"cell": {"a": 5.554, "c": 4.35}, "sites": [["Ta", "2c", "1/3", "2/3", 0.25], ["Ru", "6h", 0.8336, 0.6672, 0.25]], "relaxed_in": "r²SCAN", "starting_structure": "a calculated one from the Materials Project"}, "ground_state": {"method": "r²SCAN", "program": "our DFT code", "energy_above_hull_meV_per_atom": 76, "magnetic_order": "none"}, "notes_on_the_results": {"notes": ["No expansion was calculated, since the quasi-harmonic approximation needs every phonon to be real.", "There are imaginary modes at 1 of the 4 wavevectors that were calculated. The lowest calculated mode is 14i cm⁻¹ at L. It has 81% of its kinetic energy on Ta and 19% on Ru, and moves the atoms mostly along c. Ta moves furthest. So the crystal, as calculated, would probably distort at 0 K, unless zero-point motion prevents it. Heat can make such a structure stable, which harmonic phonons can't show. The interpolation between the waves goes down to 28i cm⁻¹, which may be its own error.", "The remaining notes are on the crystal's structure and ground state.", "Another structure of this formula, one from the Materials Project in space group Pm-3m, lies 11 meV per atom below the crystal."]}, "run_times": {"this_property": ["Our DFT code, r²SCAN single point (8 atoms, 1,200 k-points): 27 s on 4 vCPUs (Intel Xeon).", "Our DFT code, r²SCAN single point, 19 runs: from 17 s (8 atoms, 3,072 k-points) to 6.4 min (16 atoms, 1,536 k-points) on 16 vCPUs, summing to 43 min.", "phonopy, phonon spectrum and thermal properties from given force constants (8 atoms): 2 s on 4 vCPUs (AMD EPYC).", "phonopy, phonon density of states from given force constants (8 atoms): 1 s on 4 vCPUs (AMD EPYC).", "Together these used 11 vCPU-hours."]}}